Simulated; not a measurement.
{"formula": "C9H18N4O6", "space_group": "P1", "property": "refractive index and optical absorption", "method": {"name": "r²SCAN+rVV10 by independent particles, moved to HSE06's gap, without excitons, local fields, phonons or spin–orbit coupling", "program": "dft", "known_error": "In our tests on three crystals of molecules or rare-gas atoms the refractive index was 6 to 9% too high, partly because their relaxed cells are denser than the measured ones."}, "notes": ["Local fields, which are strong in a molecule or a molecular ion, would lower the index most along its bonds, and can halve the birefringence, though they hardly changed a carbonate's.", "The onsets rest on HSE06's gap, which is too narrow in such crystals, and leave out excitons, which lower a real edge and so take back much of that error, or reverse it. In our two tests, that gap lay 0.3 and 0.4 eV above the measured edge of absorption.", "Coordinates of k are in the reciprocal axes of the conventional cell.", "The remaining notes are on the crystal's structure and ground state.", "In a crystal of molecules, the gap in r²SCAN+rVV10 was typically 35 to 45% narrower than by G₀W₀ in our tests."], "structure": {"cell": {"a": 5.317, "b": 6.51, "c": 10.011, "alpha": 70.14, "beta": 76.62, "gamma": 72.2}, "sites": [["C", "1a", 0, 0, 0], ["C", "1a", 0.0124, 0.497, 0.4966], ["C", "1a", 0.0837, 0.8409, 0.906], ["C", "1a", 0.1708, 0.2041, 0.1261], ["C", "1a", 0.2392, 0.0317, 0.0435], ["C", "1a", 0.53, 0.7433, 0.4716], ["C", "1a", 0.7329, 0.5868, 0.5688], ["C", "1a", 0.7865, 0.2276, 0.3203], ["C", "1a", 0.8396, 0.8049, 0.8693], ["H", "1a", 0.0501, 0.3634, 0.0671], ["H", "1a", 0.1444, 0.0143, 0.3462], ["H", "1a", 0.1553, 0.1078, 0.7233], ["H", "1a", 0.2098, 0.6799, 0.9598], ["H", "1a", 0.2531, 0.8636, 0.6919], ["H", "1a", 0.3558, 0.2357, 0.135], ["H", "1a", 0.3504, 0.8701, 0.1064], ["H", "1a", 0.3768, 0.0901, 0.9475], ["H", "1a", 0.44, 0.929, 0.7779], ["H", "1a", 0.4362, 0.4569, 0.2805], ["H", "1a", 0.5103, 0.2333, 0.5], ["H", "1a", 0.6526, 0.4444, 0.6391], ["H", "1a", 0.6839, 0.467, 0.1319], ["H", "1a", 0.7531, 0.6758, 0.6397], ["H", "1a", 0.8164, 0.7076, 0.3231], ["H", "1a", 0.8257, 0.0577, 0.5316], ["H", "1a", 0.8667, 0.9321, 0.0949], ["H", "1a", 0.8834, 0.1634, 0.9406], ["O", "1a", 0.0644, 0.5705, 0.3606], ["O", "1a", 0.1763, 0.3576, 0.5753], ["O", "1a", 0.298, 0.8202, 0.5202], ["O", "1a", 0.61, 0.7937, 0.3339], ["O", "1a", 0.7381, 0.6493, 0.9513], ["O", "1a", 0.7532, 0.9446, 0.7562], ["N", "1a", 0.0337, 0.1317, 0.2708], ["N", "1a", 0.2423, 0.9398, 0.7692], ["N", "1a", 0.6188, 0.3842, 0.2345], ["N", "1a", 0.6997, 0.1592, 0.4607]], "relaxed_in": "r²SCAN+rVV10", "starting_structure": "a measured one from the Crystallography Open Database"}, "values": {"refractive_index_at_long_wavelengths": 1.59, "electronic_permittivity": 2.54, "refractive_index_at_589_nm": 1.61, "refractive_index_at_589_nm_by_polarisation": {"at 19° from b": 1.51, "at 32° from a": 1.64, "at 34° from c": 1.67}, "birefringence_at_long_wavelengths": 0.152, "birefringence_at_589_nm": 0.16, "abbe_number": 57, "onset_of_direct_absorption_at_1_per_μm_eV": 6.32, "onset_above_band_gap_eV": 0.06, "onset_of_direct_absorption_at_10_per_μm_eV": 6.82, "direct_absorption_at_589_nm_per_μm": 0, "efficiency_of_an_ideal_solar_cell_0.5_μm_thick_by_direct_absorption_percent": 0.0}, "ground_state": {"method": "r²SCAN+rVV10", "program": "dft", "energy_above_hull_meV_per_atom": 102, "magnetic_order": "none"}, "notes_on_the_results": {"notes": ["Every transition is moved up by 1.19 eV, which makes the least direct gap 6.31 eV, as in HSE06. The band gap in HSE06 is 6.26 eV, and without phonons nothing is absorbed between the two.", "The transition across r²SCAN+rVV10's least direct gap, at a point near k = (−0.25, 0.34, 0.31), is weak: its Kane energy 2|p|²/m is 0.07 eV, as a mean over polarisations. The first transition at that point whose mean Kane energy is 1 eV or more lies 1.59 eV higher.", "The polarisations' onsets lie close together: their spread, from where one reaches 1 per μm to where all do, is 0.03 eV.", "Up to 13 eV, the mean ε₂, smoothed by 0.1 eV, has peaks of 3.0 at 7.9 eV and 2.0 at 9.8 eV.", "The remaining notes are on the crystal's structure and ground state.", "Its volume ends 5% smaller and its cell's b ends 6% shorter than in the measured structure from which it began. The calculation leaves out thermal and zero-point expansion."]}, "run_times": {"this_property": ["HSE06 single point with band energies (37 atoms, 18 k-points, bands at 10 k-points): 26 s on 16 vCPUs (AMD EPYC).", "r²SCAN+rVV10 single point with independent-particle optics (37 atoms, 64 k-points, 136 bands, k·p interpolation between the k-points): 40 s on 16 vCPUs (AMD EPYC).", "r²SCAN+rVV10 single point with independent-particle optics (37 atoms, 64 k-points, 1 k-point for the optics, 57 empty bands): 31 s on 16 vCPUs (AMD EPYC).", "Together these used 26 vCPU-minutes."]}}